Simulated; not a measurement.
{"formula": "SrAg2Sn2", "space_group": "I4/mmm", "property": "shifts of the vibrations at Γ with pressure", "method": {"name": "harmonic modes at Γ, from force constants by perturbation theory in r²SCAN, in cells with 2% less and more volume, with the shape and atoms relaxed", "program": "The DFT code, with our own scripts for the modes and their slopes", "known_error": "In our only test on a metal, Sb, the slope was nearly twice the measured one, while in 14 insulators without moments, half of 62 measured slopes, all under 10 cm⁻¹ per GPa, were met within 0.4."}, "notes": ["A Grüneisen parameter is −d ln ν/d ln V, and a slope is that times the frequency over the bulk modulus, both at zero pressure and 0 K.", "Under 50 cm⁻¹ neither a Grüneisen parameter nor a slope counts as a value, since a small error in the forces can change them much.", "In our tests, two codes' Grüneisen parameters differed by up to 0.15 for lines above 170 cm⁻¹, and mostly by up to 0.4 for those from 90 to 150, and none under 90 was compared. For a line near 90 cm⁻¹ that pressure softens fast, they were −5.9 and −4.4.", "In our tests on 20 non-magnetic metals in r²SCAN, 1.5 times the k-points along each axis changed the highest line's Grüneisen parameter by 3% or less in 18, and by 10 and 14% in the other two.", "The k-points can move a metal's low modes far: in our tests a denser mesh raised one by half in one metal, and made a large imaginary one real in another.", "Wavevectors q are in the reciprocal axes of the conventional cell.", "The values leave out spin–orbit coupling."], "caution": "Some of these results are doubtful; see the notes after them.", "structure": {"cell": {"a": 4.697, "c": 11.631}, "sites": [["Sr", "2a", 0, 0, 0], ["Ag", "4d", 0, 0.5, 0.25], ["Sn", "4e", 0, 0, 0.3787]], "relaxed_in": "r²SCAN", "starting_structure": "a measured one from the Crystallography Open Database"}, "values": {"highest_mode_slope_cm-1_per_GPa": 6.4, "highest_mode_gruneisen_parameter": 2.11, "least_gruneisen_parameter_of_modes_from_50_cm-1": 1.8, "modes": [{"frequency_cm-1": 14, "symmetry": "Eg", "allowed_in": "Raman", "gruneisen_parameter": null, "slope_cm-1_per_GPa": null, "kinetic_energy_and_motion": "Ag 57%, Sn 43%"}, {"frequency_cm-1": 81, "symmetry": "A2u", "allowed_in": "infrared", "gruneisen_parameter": 2.5, "slope_cm-1_per_GPa": 3.5, "kinetic_energy_and_motion": "Sr 84%"}, {"frequency_cm-1": 85, "symmetry": "B1g", "allowed_in": "Raman", "gruneisen_parameter": 2.3, "slope_cm-1_per_GPa": 3.5, "kinetic_energy_and_motion": "Ag 100%"}, {"frequency_cm-1": 97, "symmetry": "Eu", "allowed_in": "infrared", "gruneisen_parameter": 2.3, "slope_cm-1_per_GPa": 4.0, "kinetic_energy_and_motion": "Sr 76%, Ag 24%"}, {"frequency_cm-1": 128, "symmetry": "A2u", "allowed_in": "infrared", "gruneisen_parameter": 2.0, "slope_cm-1_per_GPa": 4.7, "kinetic_energy_and_motion": "Ag 54%, Sn 46%"}, {"frequency_cm-1": 140, "symmetry": "Eu", "allowed_in": "infrared", "gruneisen_parameter": 1.9, "slope_cm-1_per_GPa": 4.7, "kinetic_energy_and_motion": "Sn 56%, Ag 36%"}, {"frequency_cm-1": 148, "symmetry": "Eg", "allowed_in": "Raman", "gruneisen_parameter": 1.8, "slope_cm-1_per_GPa": 4.7, "kinetic_energy_and_motion": "Sn 57%, Ag 43%"}, {"frequency_cm-1": 170, "symmetry": "A1g", "allowed_in": "Raman", "gruneisen_parameter": 2.11, "slope_cm-1_per_GPa": 6.4, "kinetic_energy_and_motion": "Sn 100%"}], "bulk_modulus_GPa": 56, "percent_change_of_axes_for_1_percent_of_volume": {"a": 0.4, "c": 0.2}}, "ground_state": {"method": "r²SCAN", "program": "dft", "energy_above_hull_meV_per_atom": 0, "magnetic_order": "none"}, "notes_on_the_results": {"notes": ["If it's really a metal, free electrons largely hide the infrared lines.", "The lowest frequency is too near zero to tell whether the crystal would distort, since for such a vibration a real one under 20 cm⁻¹ can't be told from an imaginary one.", "Its harmonic spectrum, by frozen waves, leaves it unsettled whether any mode is imaginary. The lowest came out at 10i cm⁻¹ at q = (1/8, 1/8, 0)."]}, "run_times": {"this_property": ["r²SCAN relaxation in a fixed cell, 5 runs (5 atoms, 864 k-points): from 6 s (1 step) to 9 s (3 steps) on 16 vCPUs (AMD EPYC), summing to 38 s.", "r²SCAN DFPT Γ-point phonons with their ground state, 3 runs (5 atoms, 864 k-points): 2.6 to 3.4 min each on 16 vCPUs (AMD EPYC), summing to 9.0 min.", "Together these used 2.6 vCPU-hours."]}}